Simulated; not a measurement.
{"defect": "interstitial O", "place": "1.3 Å into the InP from interface 2, the lower cation-terminated (001) face of InP under Al₂O₃", "stack": "Al₂O₃ on In-terminated InP(001)", "series": ["interstitial O in a stack of Al₂O₃ on In-terminated InP(001), by its depth at interface 2, the lower cation-terminated (001) face of InP under Al₂O₃"], "model": "The clean cell has 262 atoms and is 11.8 × 11.8 Å in the plane. It repeats 19 Å of InP and 13 Å of amorphous Al₂O₃, with no vacuum. The cell is a periodic stack of 19 Å of InP(001), at its own r²SCAN lattice in the plane, and 13 Å of amorphous Al₂O₃, of about 3.2 g/cm³. The channel's two faces have 34 In–O and 2 In–H bonds. The film has just enough oxygen to close every shell. The learned potentials NEP89 and PET-MAD melted the film and cooled it over about 140 ps, with restraints that kept the faces' chosen bonds, the layers and a small dipole, and kept it from crystallising. It was chosen from several such quenches for a clean gap and a weak field in the channel, in r²SCAN, as Al₂O₃ on cation-terminated In₀.₅Ga₀.₅As(001), whose elements were then changed. r²SCAN made and undid 12 defects in it, to let it settle, and relaxed its atoms and its period. A real interface has many local structures, and this is only one model. The disorder of so small a cell leaves a built-in field of about 0.5 V/nm in the film, in HSE06, which shifts its levels with depth.", "method": "Plane-wave PAW DFT in our DFT code, with waves that fade out about a cutoff of 510 eV and end at 561, the one k-point (¼, ¼, ¼) and 0.01 eV of Gaussian smearing. The meta-GGA r²SCAN and the screened hybrid HSE06 each relaxed all the atoms, at a fixed lattice. The learned potential PET-MAD, which knows no charge, relaxed 76 starts near this site and proposed 32 forms. Rough neutral single points, and then the relaxed states' orbitals, suggested which charges could be stable with the Fermi level between about -1.3 and 2.9 eV on HSE06's scale below. No charge past ±4 was tried, nor past ±2 in a cell that differs from the clean one only by an O atom or an added H. r²SCAN relaxed the likeliest forms, and some that were built by rule, with the charge +2, +1, 0, −1 or −2. In each charge that it held, it also relaxed any new form among the lowest two that another learned potential found from those forms and 32 or more distortions. That search had two rounds, whose starts and forms are counted together, repeats included. The second had more and other distortions, and handed up to twice as many forms to r²SCAN. HSE06 relaxed the lowest of them and further starts, with the charge +2, +1, 0, −1 or −2. Each charge's lowest state was then solved again, in every functional, with a free spin and a search for lower electronic states. A charge counts only if it stays at the defect. Its periodic images are removed by this study's own solution of Komsa and Pasquarello's model, with a Gaussian charge and a fitted dipole between layers of calculated permittivity, lined up at the far atoms. As a check, HSE06 relaxed each state again in a cell of twice the area, without that search. A layer's band edges are calculated apart, in the same functional on a k-mesh, and lined up by the potential at its inner atoms. They are the bulk material's, and lack a thin layer's confinement, though a monolayer's are those of the lone sheet. A crystal's have r²SCAN's shift from spin–orbit coupling, which nothing else has, and a glass's lie in the tails of its bands. No energy has vibrations or temperature.", "known_errors": "Against 10 measured levels of dangling bonds at Si and SiC under SiO₂, HSE06 was 0.58 eV off on average (28% of the gap). That failed our check, as it did no better between like cases than predicting no change. On Si its +1/0 levels were on average 0.31 eV too low (28%), and its 0/−1 levels 0.13 eV too high (12%). On SiC those of a C adatom over a second-layer C, which may not be the measured centre, were 2.01 eV too high (62%). Against 46 measured levels of main-group defects in bulk crystals, placed in the middle of such stacks' channels, HSE06 gave a value for 43, and was 0.13 eV off on average (7% of the gap). That missed our marks, but beat predicting no change between like cases. Against 24 measured levels of transition metals placed likewise, HSE06 was 0.18 eV off on average (13% of the gap). That passed our check. Against 9 measured levels in insulators, which are less surely assigned, HSE06 gave a value for 7, and was 0.54 eV off on average (8% of the insulator's calculated gap), mostly too low. That missed our marks, but beat predicting no change between like cases. Against 36 measured valence offsets at insulators, HSE06 was 0.73 eV off on average (36% of their size), mostly too low. That missed our marks, but beat predicting no change between like cases. HSE06's isotropic hyperfine couplings were a median of 22% from 9 measured ones. That missed our marks, but beat predicting no change between like cases. This stack's HSE06 barrier for electrons from the valence edge of InP into amorphous Al₂O₃, as a mean over its interfaces, is 0.16 eV (4%) over the median of 2 laboratories' measurements, which span 0.6 eV. A 4×4 k-mesh moved r²SCAN's formation energies of seven defects by up to 0.03 eV (about 1%) in a stack on Si that is 12 Å wide, and a Si vacancy's by 0.18 eV (about 5%) in one of 11 Å. The search for forms had one round unless the method says two, and it can miss a lower one, above all in a glass. After one round, a harder search put some charge over 0.1 eV lower in r²SCAN in 18 of 70 random defects, by 0.55 eV on average (19% of those formation energies) and up to 1.3. After two, a third round did so in 8 of 50 others, by 0.47 eV on average (23% of those formation energies) and up to 1.0. A state with fewer than two unpaired electrons had our DFT code's light search for lower electronic states, and its standard one lowered none of 180 such states. In 139 defects, VASP's r²SCAN levels on the same structures differed by 0.02 eV on average (0.8% of the first layer's HSE06 gap).", "notes": ["In charge 0, −1 and −2 the atoms ended in different forms in HSE06 and r²SCAN, so part of their difference is one of structure.", "In charge +2 it lies 2.5 Å into the InP from interface 2, the lower cation-terminated (001) face of InP under Al₂O₃.", "In charge +1 it lies 2.4 Å into the InP from interface 2, the lower cation-terminated (001) face of InP under Al₂O₃.", "In charge −1 it lies 2.6 Å into the InP from interface 2, the lower cation-terminated (001) face of InP under Al₂O₃.", "In charge −2 it lies 2.9 Å into the InP from interface 2, the lower cation-terminated (001) face of InP under Al₂O₃.", "At a level outside the gap of InP, one of the two charges would in time give its carrier to those bands. It stays at the defect here, since this thin cell's gap is wider or its own atoms hold it."], "conventions": "Edges, levels and orbitals count from each functional's own valence edge of InP, where that layer comes nearest to the defect. A formation energy has the Fermi level there, and exchanges atoms with O₂ molecules. Atoms keep their numbers in the clean stack. The near atoms' places count from the defect's centre, with z across the layers. Each is at its periodic image nearest that, so a bond may cross the cell's edge. An IAO charge is an atom's charge in our DFT code's intrinsic atomic orbitals. A distortion includes any shift of whole layers against each other, which so small a cell can exaggerate.", "band_edges_eV": {"HSE06": {"InP": {"valence": 0.0, "conduction": 1.32}, "amorphous Al₂O₃": {"valence": -1.3, "conduction": 4.14}}, "HISS": {"InP": {"valence": 0.0, "conduction": 1.7}, "amorphous Al₂O₃": {"valence": -1.75, "conduction": 4.76}}, "TASK": {"InP": {"valence": 0.0, "conduction": 1.78}, "amorphous Al₂O₃": {"valence": -0.83, "conduction": 5.29}}, "r²SCAN": {"InP": {"valence": 0.0, "conduction": 1.0}, "amorphous Al₂O₃": {"valence": -0.75, "conduction": 3.62}}, "G₀W₀ from HSE06, in the bulk crystal, on HSE06's scale, with no like correction to the defect's levels": {"known_error": "G₀W₀'s edges aren't shown to be better than the hybrids'. It has no vertex terms or vibrations, its gap of Si is 1.41 eV, or 26% over the 1.12 measured at room temperature, and a start from r²SCAN made seven crystals' gaps 6 to 15% narrower.", "InP": {"valence": -0.57, "conduction": 0.9}}}, "lowest held charges as the Fermi level rises through the gap of InP": {"HSE06": ["+2", "0"], "HISS": ["+2", "0"], "TASK": ["+2", "0"], "r²SCAN": ["+2", "0"]}, "charge_transition_levels": [{"charges": "+2/+1", "eV": {"HSE06": 1.35, "HISS": 1.54, "TASK": 1.24, "r²SCAN": 1.07}, "against InP": {"over the conduction edge": ["HSE06", "r²SCAN"], "in the gap": ["HISS", "TASK"]}, "in_HSE06": {"both_charges_can_be_the_lowest": false, "mass_weighted_distortion_angstrom_root_u": 5.8, "note": "The two charges differ in their bonds, so the distortion and any relaxation energy include that rebonding, which may have a barrier.", "from the edges of InP, eV": {"over_valence": 1.35, "under_conduction": -0.03}, "from the edges of amorphous Al₂O₃, eV": {"over_valence": 2.65, "under_conduction": 2.79}, "at the fixed atoms of charge +1": {"vertical_level_eV": 0.78, "relaxation_energy_eV": 0.57}, "eV in a cell of twice the area": 1.37}}, {"charges": "+2/0", "eV": {"HSE06": 1.21, "HISS": 1.36, "TASK": 0.86, "r²SCAN": 0.9}, "against InP": {"in the gap": ["HSE06", "HISS", "TASK", "r²SCAN"]}, "in_HSE06": {"both_charges_can_be_the_lowest": true, "mass_weighted_distortion_angstrom_root_u": 20.4, "that without the shift of the whole InP against the rest": 18.4, "note": "The two charges differ in their bonds, so the distortion and any relaxation energy include that rebonding, which may have a barrier.", "from the edges of InP, eV": {"over_valence": 1.21, "under_conduction": 0.11}, "from the edges of amorphous Al₂O₃, eV": {"over_valence": 2.51, "under_conduction": 2.93}, "eV in a cell of twice the area": 1.16}}, {"charges": "+1/0", "eV": {"HSE06": 1.06, "HISS": 1.19, "TASK": 0.48, "r²SCAN": 0.72}, "against InP": {"in the gap": ["HSE06", "HISS", "TASK", "r²SCAN"]}, "in_HSE06": {"both_charges_can_be_the_lowest": false, "mass_weighted_distortion_angstrom_root_u": 20.2, "note": "The two charges differ in their bonds, so the distortion and any relaxation energy include that rebonding, which may have a barrier.", "from the edges of InP, eV": {"over_valence": 1.06, "under_conduction": 0.26}, "from the edges of amorphous Al₂O₃, eV": {"over_valence": 2.36, "under_conduction": 3.08}, "eV in a cell of twice the area": 0.96}}, {"charges": "0/−1", "eV": {"HSE06": 1.92, "HISS": 2.25, "TASK": 1.84, "r²SCAN": 2.82}, "against InP": {"over the conduction edge": ["HSE06", "HISS", "TASK", "r²SCAN"]}, "in_HSE06": {"both_charges_can_be_the_lowest": true, "mass_weighted_distortion_angstrom_root_u": 14.7, "note": "The two charges differ in their bonds, so the distortion and any relaxation energy include that rebonding, which may have a barrier.", "from the edges of InP, eV": {"over_valence": 1.92, "under_conduction": -0.6}, "from the edges of amorphous Al₂O₃, eV": {"over_valence": 3.22, "under_conduction": 2.22}, "at the fixed atoms of charge −1": {"vertical_level_eV": 1.36, "relaxation_energy_eV": 0.56}, "eV in a cell of twice the area": 2.11}}, {"charges": "−1/−2", "eV": {"HSE06": 1.99, "HISS": 2.29, "TASK": 1.97, "r²SCAN": 0.35}, "against InP": {"over the conduction edge": ["HSE06", "HISS", "TASK"], "in the gap": ["r²SCAN"]}, "in_HSE06": {"both_charges_can_be_the_lowest": true, "mass_weighted_distortion_angstrom_root_u": 5.9, "that without the shift of the whole InP against the rest": 5.2, "note": "The two charges differ in their bonds, so the distortion and any relaxation energy include that rebonding, which may have a barrier.", "from the edges of InP, eV": {"over_valence": 1.99, "under_conduction": -0.66}, "from the edges of amorphous Al₂O₃, eV": {"over_valence": 3.29, "under_conduction": 2.15}, "at the fixed atoms of charge −2": {"vertical_level_eV": 1.47, "relaxation_energy_eV": 0.52}, "eV in a cell of twice the area": 2.05}}], "U = E(q+1) + E(q−1) − 2E(q), in eV, by q": {"+1": {"HSE06": -0.29, "HISS": -0.35, "TASK": -0.75, "r²SCAN": -0.35}, "0": {"HSE06": 0.86, "HISS": 1.06, "TASK": 1.36, "r²SCAN": 2.1}, "−1": {"HSE06": 0.06, "HISS": 0.04, "TASK": 0.13, "r²SCAN": -2.46}}, "charge_states": [{"charge": "+2", "formation_energy_eV": {"HSE06": -4.0, "HISS": -4.53, "r²SCAN": -3.55}, "in_HSE06": {"net_spin_moment_mu_B": 0, "atoms": [{"atom": "O263", "bonds_angstrom": {"P14": 1.597, "In17": 2.21}, "bond_angles_degrees": [123.0], "iao_charge": -0.83}, {"atom": "In1", "bonds_angstrom": {"O119": 2.048, "O251": 2.157, "P16": 2.527, "P9": 2.612}, "bond_angles_degrees": [79.7, 96.1, 98.8, 112.4, 118.3, 143.6], "iao_charge": 0.9, "iao_charge_in_the_clean_stack": 0.93}, {"atom": "O121", "bonds_angstrom": {"Al197": 1.776, "Al258": 1.833, "In2": 2.214}, "bond_angles_degrees": [110.2, 117.4, 126.6], "iao_charge": -0.86, "iao_charge_in_the_clean_stack": -0.89}, {"atom": "In2", "bonds_angstrom": {"H122": 1.809, "O121": 2.214, "P9": 2.491, "P10": 2.619}, "bond_angles_degrees": [89.2, 98.0, 98.8, 110.4, 118.3, 139.8], "iao_charge": 0.66, "iao_charge_in_the_clean_stack": 0.62}, {"atom": "O118", "bonds_angstrom": {"P14": 1.596, "Al197": 1.804}, "bond_angles_degrees": [121.6], "iao_charge": -0.87, "iao_charge_in_the_clean_stack": -0.88}, {"atom": "P14", "bonds_angstrom": {"O118": 1.596, "O263": 1.597, "In3": 2.554, "In6": 2.718}, "bond_angles_degrees": [91.3, 101.0, 106.8, 109.8, 111.1, 132.8], "iao_charge": 0.99, "iao_charge_in_the_clean_stack": -0.34}, {"atom": "In17", "bonds_angstrom": {"O263": 2.21, "P30": 2.509, "P25": 2.521, "P9": 2.543}, "bond_angles_degrees": [103.9, 103.9, 108.7, 112.3, 113.7, 114.1], "iao_charge": 0.54, "iao_charge_in_the_clean_stack": 0.34}, {"atom": "In24", "bonds_angstrom": {"P29": 2.503, "P32": 2.518, "P15": 2.567}, "bond_angles_degrees": [105.6, 114.5, 115.7], "iao_charge": 0.49, "iao_charge_in_the_clean_stack": 0.31}], "new_bonds_angstrom": {"In2–O121": 2.21, "In5–H122": 2.05, "In6–O165": 2.37, "P14–O118": 1.6, "P14–O263": 1.6, "In17–O263": 2.21}, "broken_bonds_angstrom": {"In1–O121": 3.25, "In2–O118": 3.24, "P14–In17": 3.36, "P14–In24": 3.5}, "largest_move_of_a_host_atom_angstrom": {"within 5 Å": 1.07, "beyond": 1.47}, "included_correction_for_periodic_images_eV": 0.15, "near_atoms_angstrom": {"P14": [1.07, 0.67, -0.39], "O263": [1.07, 0.55, 1.2], "In6": [-0.73, -1.03, -1.52], "O118": [2.44, 0.1, -0.98], "P13": [-2.0, -2.06, 0.49], "O117": [-1.83, 0.66, -2.18], "O126": [1.17, -2.07, -2.07], "In24": [-0.57, 2.19, 2.3], "In17": [2.41, -0.82, 2.3], "Al197": [2.48, -0.9, -2.48], "In3": [1.77, 3.07, -0.94], "In7": [-3.16, 1.9, -1.17], "P15": [-2.1, 3.45, 0.68], "In21": [-3.54, -0.64, 1.95], "In22": [-0.6, -3.51, 2.12], "P29": [-2.08, 0.68, 3.61], "P30": [0.85, -2.18, 3.72], "P9": [3.73, -2.39, 0.79], "In1": [2.51, -4.06, -0.81], "O121": [4.06, -1.7, -2.43], "P10": [-5.04, 0.72, 0.29], "P16": [1.0, -5.07, 0.94], "P32": [0.95, 3.66, 3.67], "P25": [3.91, 0.73, 3.6], "In2": [5.37, -1.26, -0.69], "H122": [-5.08, -2.37, -1.09], "O251": [2.1, -4.49, -2.89], "Al258": [5.07, -2.23, -3.86], "O119": [4.1, -5.28, -1.25]}}, "change of HSE06's formation energy in a cell of twice the area, eV": -0.02, "higher_forms_without_the_electronic_search": {"r²SCAN": [{"eV_higher": 0.31, "net_spin_moment_mu_B": 0, "new_bonds_angstrom": {"In2–O121": 2.25, "In5–H122": 2.04, "In6–O165": 2.31, "In6–O263": 2.17, "P14–O118": 1.59, "P14–O263": 1.53, "Al220–O228": 2.08}, "broken_bonds_angstrom": {"In1–O121": 3.14, "In2–O118": 3.05, "In3–O118": 2.99, "In6–P14": 3.48, "P14–In24": 3.9}}, {"eV_higher": 2.03, "net_spin_moment_mu_B": 0, "new_bonds_angstrom": {"In3–O263": 2.33, "In5–O124": 2.5, "In6–O165": 2.15, "In8–O175": 2.45, "P13–P14": 2.29, "P14–O263": 1.64, "In24–O263": 2.21, "Al220–O228": 2.04}, "broken_bonds_angstrom": {"In3–P14": 3.23, "In5–P13": 4.51, "In6–P14": 3.01, "P14–In24": 3.4}}, {"eV_higher": 2.36, "net_spin_moment_mu_B": 0, "new_bonds_angstrom": {"In5–O124": 2.45, "In6–O165": 2.1, "In8–O175": 2.49, "P13–O263": 1.67, "P14–O263": 1.69, "Al220–O228": 2.04}, "broken_bonds_angstrom": {"In5–P13": 4.32, "In6–P14": 4.18}}]}}, {"charge": "+1", "formation_energy_eV": {"HSE06": -2.65, "HISS": -2.99, "r²SCAN": -2.48}, "in_HSE06": {"net_spin_moment_mu_B": 1, "atoms": [{"atom": "O263", "bonds_angstrom": {"P14": 1.554, "In17": 2.104}, "bond_angles_degrees": [136.1], "iao_charge": -0.85}, {"atom": "In24", "bonds_angstrom": {"P32": 2.591, "P29": 2.594, "P15": 2.614}, "bond_angles_degrees": [100.3, 105.5, 114.9], "iao_charge": 0.23, "iao_charge_in_the_clean_stack": 0.31}, {"atom": "In1", "bonds_angstrom": {"O119": 2.052, "O251": 2.168, "P16": 2.527, "P9": 2.611}, "bond_angles_degrees": [79.0, 96.7, 97.8, 113.1, 117.9, 143.8], "iao_charge": 0.9, "iao_charge_in_the_clean_stack": 0.93}, {"atom": "O121", "bonds_angstrom": {"Al197": 1.774, "Al258": 1.808, "In2": 2.24}, "bond_angles_degrees": [111.1, 116.1, 124.9], "iao_charge": -0.86, "iao_charge_in_the_clean_stack": -0.89}, {"atom": "In2", "bonds_angstrom": {"H122": 1.818, "O121": 2.24, "P9": 2.485, "P10": 2.627}, "bond_angles_degrees": [89.3, 96.2, 97.2, 111.3, 118.0, 142.1], "iao_charge": 0.66, "iao_charge_in_the_clean_stack": 0.62}, {"atom": "O118", "bonds_angstrom": {"P14": 1.589, "Al197": 1.782}, "bond_angles_degrees": [119.9], "iao_charge": -0.88, "iao_charge_in_the_clean_stack": -0.88}, {"atom": "P14", "bonds_angstrom": {"O263": 1.554, "O118": 1.589, "In3": 2.533, "In6": 2.651}, "bond_angles_degrees": [94.5, 105.3, 106.7, 109.5, 110.3, 128.6], "iao_charge": 1.06, "iao_charge_in_the_clean_stack": -0.34}, {"atom": "In17", "bonds_angstrom": {"O263": 2.104, "P30": 2.509, "P9": 2.518, "P25": 2.522}, "bond_angles_degrees": [103.7, 104.3, 104.7, 111.7, 114.5, 116.3], "iao_charge": 0.55, "iao_charge_in_the_clean_stack": 0.34}], "new_bonds_angstrom": {"In2–O121": 2.24, "In5–H122": 2.05, "P14–O118": 1.59, "P14–O263": 1.55, "In17–O263": 2.1}, "broken_bonds_angstrom": {"In1–O121": 3.23, "In2–O118": 3.09, "P14–In17": 3.4, "P14–In24": 3.5}, "largest_move_of_a_host_atom_angstrom": {"within 5 Å": 1.16, "beyond": 1.42}, "hirshfeld_spins": {"In24": 0.36, "P15": 0.1, "P32": 0.08}, "hyperfine_couplings_MHz": [{"atom": "In24", "isotope": "In-115", "isotropic": 4451.1, "principal_values": [4348.7, 4360.9, 4643.6]}, {"atom": "P15", "isotope": "P-31", "isotropic": 304.8, "principal_values": [272.2, 274.9, 367.2]}, {"atom": "P32", "isotope": "P-31", "isotropic": 226.6, "principal_values": [200.0, 203.3, 276.4]}, {"atom": "P14", "isotope": "P-31", "isotropic": 105.7, "principal_values": [91.0, 91.8, 134.4]}], "localised_orbitals": [{"eV": 0.92, "spin": "up", "filling": 1.0, "share_on_the_near_atoms": 0.65, "largest_shares": {"In24": 0.32, "P15": 0.11, "P32": 0.09, "O263": 0.06}}], "included_correction_for_periodic_images_eV": 0.0, "near_atoms_angstrom": {"P14": [1.26, 0.56, -0.43], "O263": [1.32, 0.26, 1.09], "In6": [-0.66, -0.97, -1.44], "O118": [2.6, 0.06, -1.13], "P13": [-1.99, -2.03, 0.51], "O117": [-1.83, 0.65, -2.17], "In24": [-0.49, 2.26, 2.07], "O126": [1.19, -2.11, -2.08], "In17": [2.52, -0.91, 2.35], "In3": [1.71, 3.02, -0.86], "Al197": [2.52, -0.97, -2.58], "In7": [-3.17, 1.92, -1.15], "In21": [-3.51, -0.57, 1.99], "In22": [-0.59, -3.49, 2.13], "P29": [-2.03, 0.81, 3.56], "P15": [-2.27, 3.57, 0.67], "P30": [0.86, -2.17, 3.75], "P9": [3.77, -2.44, 0.79], "In1": [2.51, -4.08, -0.81], "O121": [4.08, -1.8, -2.46], "P10": [-5.05, 0.72, 0.3], "P16": [0.98, -5.08, 0.94], "P32": [0.89, 3.72, 3.71], "P25": [3.92, 0.75, 3.64], "In2": [5.36, -1.26, -0.71], "H122": [-5.05, -2.33, -1.15], "O251": [2.09, -4.53, -2.89], "Al258": [5.09, -2.3, -3.88], "O119": [4.1, -5.29, -1.27]}}, "change of HSE06's formation energy in a cell of twice the area, eV": 0.0, "higher_forms_without_the_electronic_search": {"r²SCAN": [{"eV_higher": 0.81, "net_spin_moment_mu_B": 1, "new_bonds_angstrom": {"In6–O165": 2.3, "In6–O263": 2.19, "P14–O263": 1.54}, "broken_bonds_angstrom": {"In6–P14": 3.69}}, {"eV_higher": 0.84, "net_spin_moment_mu_B": 1, "new_bonds_angstrom": {"In6–O165": 2.31, "In6–O263": 2.2, "P14–O263": 1.54, "Al220–O228": 2.09}, "broken_bonds_angstrom": {"In6–P14": 3.7}}, {"eV_higher": 0.92, "net_spin_moment_mu_B": 1, "new_bonds_angstrom": {"In6–O165": 2.21, "P14–O263": 1.56, "In24–O263": 2.15}, "broken_bonds_angstrom": {"In6–P14": 3.37, "P14–In24": 3.38}}, {"eV_higher": 1.36, "net_spin_moment_mu_B": 1, "new_bonds_angstrom": {"In17–O263": 2.11, "P30–O263": 1.56}, "broken_bonds_angstrom": {"In17–P30": 3.51}}]}}, {"charge": "0", "formation_energy_eV": {"HSE06": -1.59, "HISS": -1.81, "r²SCAN": -1.75}, "in_HSE06": {"net_spin_moment_mu_B": 0, "atoms": [{"atom": "O263", "bonds_angstrom": {"P14": 1.559, "In6": 2.105}, "bond_angles_degrees": [160.9], "iao_charge": -0.9}, {"atom": "In6", "bonds_angstrom": {"O263": 2.105, "O117": 2.122, "O126": 2.161, "O165": 2.403, "P13": 2.562}, "iao_charge": 1.09, "iao_charge_in_the_clean_stack": 0.84}, {"atom": "P14", "bonds_angstrom": {"O263": 1.559, "In3": 2.541, "In24": 2.543, "In17": 2.565}, "bond_angles_degrees": [103.9, 105.4, 106.2, 109.9, 110.2, 120.3], "iao_charge": 0.48, "iao_charge_in_the_clean_stack": -0.34}], "new_bonds_angstrom": {"In6–O165": 2.4, "In6–O263": 2.11, "P14–O263": 1.56}, "broken_bonds_angstrom": {"In6–P14": 3.61}, "largest_move_of_a_host_atom_angstrom": {"within 5 Å": 0.8, "beyond": 0.17}, "included_correction_for_periodic_images_eV": -0.01, "near_atoms_angstrom": {"O263": [0.0, 0.0, 0.0], "P14": [0.96, 0.99, 0.73], "In6": [-0.86, -1.18, -1.52], "O117": [-1.81, 0.59, -2.2], "O126": [1.08, -1.92, -2.11], "P13": [-2.16, -2.11, 0.48], "In17": [2.46, -0.54, 2.14], "In24": [-0.54, 2.38, 2.25], "In3": [1.98, 2.61, -0.94], "O118": [3.25, 0.39, -1.56], "Al197": [2.53, -0.85, -2.57], "In7": [-3.03, 1.94, -1.1], "In22": [-0.51, -3.42, 2.03], "In21": [-3.54, -0.51, 1.97], "P30": [0.91, -1.99, 3.61], "P29": [-2.07, 0.86, 3.6], "P15": [-2.12, 3.68, 0.7], "O165": [-1.42, -1.56, -3.82]}}, "change of HSE06's formation energy in a cell of twice the area, eV": -0.11, "higher_forms_without_the_electronic_search": {"r²SCAN": [{"eV_higher": 0.03, "net_spin_moment_mu_B": 0, "new_bonds_angstrom": {"In7–O128": 2.17, "P14–O263": 1.6, "In24–O263": 2.12}, "broken_bonds_angstrom": {"In3–O128": 2.89, "In7–P10": 3.77, "P14–In24": 3.4}}, {"eV_higher": 0.17, "net_spin_moment_mu_B": 0, "new_bonds_angstrom": {"P14–O263": 1.57, "In17–O263": 2.05}, "broken_bonds_angstrom": {"P14–In17": 3.49}}, {"eV_higher": 0.2, "net_spin_moment_mu_B": 0, "new_bonds_angstrom": {"P16–O263": 1.59, "In22–O263": 2.06}, "broken_bonds_angstrom": {"P16–In22": 3.37}}, {"eV_higher": 0.42, "net_spin_moment_mu_B": 0, "new_bonds_angstrom": {"In2–O121": 2.28, "In3–In24": 3.09, "In5–H122": 2.04, "P14–O118": 1.59, "P14–O263": 1.56, "In17–O263": 2.1}, "broken_bonds_angstrom": {"In1–O121": 3.12, "In2–O118": 2.91, "In3–O118": 3.31, "P14–In17": 3.41, "P14–In24": 3.44}}]}}, {"charge": "−1", "formation_energy_eV": {"HSE06": 0.33, "HISS": 0.44, "r²SCAN": 1.07}, "in_HSE06": {"net_spin_moment_mu_B": 1, "atoms": [{"atom": "O263", "bonds_angstrom": {"P14": 1.578, "In24": 2.063}, "bond_angles_degrees": [142.0], "iao_charge": -0.89}, {"atom": "In7", "bonds_angstrom": {"O127": 2.1, "O117": 2.238, "P10": 2.819, "P15": 2.84}, "bond_angles_degrees": [87.2, 94.9, 106.8, 107.5, 126.8, 131.8], "iao_charge": 0.7, "iao_charge_in_the_clean_stack": 0.88}, {"atom": "P14", "bonds_angstrom": {"O263": 1.578, "In3": 2.55, "In6": 2.551, "In17": 2.56}, "bond_angles_degrees": [94.1, 102.5, 110.7, 112.2, 113.6, 120.3], "iao_charge": 0.43, "iao_charge_in_the_clean_stack": -0.34}, {"atom": "In24", "bonds_angstrom": {"O263": 2.063, "P15": 2.495, "P29": 2.525, "P32": 2.548}, "bond_angles_degrees": [86.7, 99.7, 113.6, 114.4, 116.9, 119.0], "iao_charge": 0.53, "iao_charge_in_the_clean_stack": 0.31}], "new_bonds_angstrom": {"P14–O263": 1.58, "In24–O263": 2.06}, "broken_bonds_angstrom": {"P14–In24": 3.45}, "largest_move_of_a_host_atom_angstrom": {"within 5 Å": 0.6, "beyond": 0.21}, "hirshfeld_spins": {"In7": 0.33, "P10": 0.1, "O117": 0.08, "P15": 0.08}, "hyperfine_couplings_MHz": [{"atom": "In7", "isotope": "In-115", "isotropic": 7337.9, "principal_values": [7300.2, 7321.4, 7392.1]}, {"atom": "P10", "isotope": "P-31", "isotropic": 543.1, "principal_values": [515.6, 524.4, 589.5]}, {"atom": "In20", "isotope": "In-115", "isotropic": 528.0, "principal_values": [511.9, 516.0, 556.0]}, {"atom": "P15", "isotope": "P-31", "isotropic": 499.6, "principal_values": [482.2, 489.7, 526.8]}], "localised_orbitals": [{"eV": 1.51, "spin": "up", "filling": 1.0, "share_on_the_near_atoms": 0.55, "largest_shares": {"In7": 0.29, "P10": 0.11, "P15": 0.09, "O117": 0.08}}], "included_correction_for_periodic_images_eV": 0.05, "near_atoms_angstrom": {"P14": [0.99, 0.68, 0.41], "In6": [-0.41, -0.83, -1.1], "O263": [-0.24, 1.11, 1.31], "O117": [-1.53, 0.44, -2.31], "P13": [-2.05, -1.94, 0.57], "O126": [1.16, -1.94, -2.1], "In17": [2.46, -0.61, 2.06], "In3": [1.95, 2.64, -0.91], "In7": [-2.86, 1.82, -1.16], "O118": [3.29, 0.33, -1.53], "In24": [-0.95, 2.67, 2.45], "Al197": [2.62, -0.88, -2.59], "In22": [-0.53, -3.39, 2.1], "In21": [-3.59, -0.39, 1.99], "P30": [0.88, -1.91, 3.64], "P29": [-2.24, 0.94, 3.76], "P15": [-2.29, 3.88, 0.72], "P10": [-5.03, 1.1, 0.5], "O127": [-3.69, 2.74, -2.86], "P32": [0.88, 3.94, 3.7]}}, "change of HSE06's formation energy in a cell of twice the area, eV": 0.08, "higher_forms_without_the_electronic_search": {"HSE06": [{"eV_higher": 1.49, "net_spin_moment_mu_B": 1, "new_bonds_angstrom": {"In6–O263": 2.26, "In17–O263": 2.27, "In22–O263": 2.18}}]}}, {"charge": "−2", "formation_energy_eV": {"HSE06": 2.32, "HISS": 2.73, "r²SCAN": 1.42}, "in_HSE06": {"net_spin_moment_mu_B": 0, "atoms": [{"atom": "O263", "bonds_angstrom": {"P14": 1.573, "In24": 2.061}, "bond_angles_degrees": [144.3], "iao_charge": -0.89}, {"atom": "In7", "bonds_angstrom": {"O127": 2.197, "O117": 2.324}, "bond_angles_degrees": [95.9], "iao_charge": 0.48, "iao_charge_in_the_clean_stack": 0.88}, {"atom": "P10", "bonds_angstrom": {"In20": 2.487, "In21": 2.535, "In2": 2.577}, "bond_angles_degrees": [103.5, 104.6, 105.1], "iao_charge": -0.37, "iao_charge_in_the_clean_stack": -0.36}, {"atom": "P15", "bonds_angstrom": {"In24": 2.476, "In23": 2.488, "In8": 2.493}, "bond_angles_degrees": [96.0, 98.4, 100.7], "iao_charge": -0.35, "iao_charge_in_the_clean_stack": -0.35}, {"atom": "P14", "bonds_angstrom": {"O263": 1.573, "In17": 2.539, "In6": 2.545, "In3": 2.549}, "bond_angles_degrees": [96.7, 100.5, 107.7, 113.1, 113.9, 122.5], "iao_charge": 0.44, "iao_charge_in_the_clean_stack": -0.34}, {"atom": "In24", "bonds_angstrom": {"O263": 2.061, "P15": 2.476, "P29": 2.534, "P32": 2.566}, "bond_angles_degrees": [85.1, 105.5, 110.0, 114.0, 116.7, 119.2], "iao_charge": 0.53, "iao_charge_in_the_clean_stack": 0.31}], "new_bonds_angstrom": {"P14–O263": 1.57, "In24–O263": 2.06}, "broken_bonds_angstrom": {"In7–P10": 3.05, "In7–P15": 3.0, "P14–In24": 3.46}, "largest_move_of_a_host_atom_angstrom": {"within 5 Å": 0.68, "beyond": 0.37}, "localised_orbitals": [{"eV": 1.61, "spin": "both", "filling": 1.0, "share_on_the_near_atoms": 0.61, "largest_shares": {"In7": 0.33, "P10": 0.1, "O117": 0.09, "P15": 0.09}}], "included_correction_for_periodic_images_eV": 0.2, "near_atoms_angstrom": {"In6": [-0.38, -0.75, -1.03], "P14": [1.03, 0.71, 0.51], "O263": [-0.05, 1.13, 1.57], "O117": [-1.28, 0.35, -2.48], "P13": [-2.08, -1.9, 0.57], "O126": [1.14, -1.93, -2.08], "In17": [2.49, -0.63, 2.09], "In7": [-2.66, 1.71, -1.21], "In3": [1.93, 2.65, -0.88], "O118": [3.26, 0.34, -1.54], "Al197": [2.61, -0.89, -2.59], "In24": [-1.0, 2.73, 2.45], "In22": [-0.56, -3.36, 2.1], "In21": [-3.65, -0.31, 1.94], "P30": [0.86, -1.89, 3.65], "P29": [-2.29, 0.98, 3.75], "P15": [-2.36, 3.94, 0.77], "In2": [5.11, -0.35, -0.74], "P10": [-5.12, 1.22, 0.55], "O127": [-3.65, 2.69, -2.91], "In8": [-0.59, 5.47, -0.09], "P32": [0.84, 3.99, 3.73], "In20": [5.24, 2.33, 2.23], "In23": [-3.51, 5.44, 2.4]}}, "change of HSE06's formation energy in a cell of twice the area, eV": 0.15, "higher_forms_without_the_electronic_search": {"r²SCAN": [{"eV_higher": 0.13, "net_spin_moment_mu_B": 0, "new_bonds_angstrom": {"P14–O263": 1.58, "In24–O263": 2.07, "O165–Al213": 2.28}, "broken_bonds_angstrom": {"In7–P10": 3.03, "In7–P15": 2.96, "P14–In24": 3.46}}]}}], "to_add_to_HSE06's_formation_energies_eV": {"with O from amorphous Al₂O₃ that is in equilibrium with the element Al": 5.0}, "agreement_of_the_functionals": {"formation_energies_of_one_sign": "5 of 5"}, "run_times": ["r²SCAN relaxation in our DFT code (262 atoms): 101 s on 16 vCPUs (AMD EPYC).", "search of the defect's forms with the learned potential PET-MAD, 2 runs (263 atoms): 314 to 350 s each on 16 vCPUs (AMD EPYC, Intel Xeon).", "r²SCAN single point with a search for lower states in our DFT code (262 atoms): 168 s on 16 vCPUs (AMD EPYC).", "r²SCAN rough single points on the proposed forms in our DFT code, 8 runs (263 atoms): 160 to 220 s each on 16 vCPUs (AMD EPYC 9755, Intel Xeon 6975P-C).", "r²SCAN relaxation in our DFT code, 39 runs (262 to 263 atoms): 12 to 43 s each on one H100.", "relaxations with a learned potential, and not DFT, 9 runs (263 atoms): 7 to 23 s each on one shared H100.", "r²SCAN single point with a search for lower states in our DFT code, 6 runs (263 atoms): 13 to 22 s each on one H100.", "HSE06 relaxation in our DFT code (262 atoms): 233 s on 32 vCPUs (AMD EPYC).", "HSE06 single point with a search for lower states in our DFT code (262 atoms): 54 s on one H200.", "HSE06 relaxation in our DFT code, 14 runs (263 to 525 atoms): 20 to 138 s each on one H100.", "HSE06 single point with a search for lower states in our DFT code, 8 runs (263 atoms): 45 to 103 s each on one H100.", "HISS single point with a search for lower states in our DFT code, 5 runs (263 atoms): 63 to 92 s each on one H100.", "HISS single point with a search for lower states in our DFT code (262 atoms): 61 s on one H200.", "TASK single point with a search for lower states in our DFT code, 5 runs (263 atoms): 15 to 21 s each on one H100.", "TASK single point with a search for lower states in our DFT code (262 atoms): 163 s on 16 vCPUs (AMD EPYC).", "HSE06 relaxation in our DFT code (524 atoms): 54 s on one H200."]}